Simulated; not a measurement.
{"formula": "AgIn3Sb2Te2", "space_group": "P-4m2", "property": "Seebeck coefficient against doping and temperature", "of": {"carriers": "holes"}, "method": {"name": "Boltzmann equation at a constant relaxation time, on r²SCAN's bands with spin–orbit coupling and without rVV10", "program": "The DFT code and BoltzTraP2 26.3.1", "known_error": "In our tests on six undoped semimetals at 300 K, it had the wrong sign in four, and missed the measured coefficients by 9 to 177 μV/K. In later tests with the DFT code on ScAs and WSi₂, whose bands overlap by over 1 eV, it had the right signs, and missed their small coefficients by up to 7 μV/K. In our tests on 18 doped crystals with gaps under 1 eV in r²SCAN, it missed 76 measured coefficients by 24 μV/K in the median, and nine in ten by under 100. Our checks add no k-points between the lines that a note describes, so a value can occasionally be off by several times what they show, above all where many bands cross near an edge, as in a supercell."}, "notes": ["The undoped values hang on the gap, and the coefficient above all on the assumption that electrons and holes have the same relaxation time.", "Each mass is that of one parabolic band with as many holes and the same conductivity or Seebeck coefficient. Those are of the holes alone, and count the undoped crystal's own among them.", "The values without an axis are for grains of all orientations side by side.", "While one sign of carrier conducts, the coefficient depends on how the relaxation time changes with energy, and not on its length. The second set of values has scattering in proportion to the density of states, which in doped crystals missed measurements by more, nearly always falling short, and sometimes had the wrong sign.", "The highest power factor is sought among the dopings of 10¹⁷ to 10²¹ per cm³ that give the coefficient the carriers' own sign, and leave the Fermi level within 0.5 eV of the gap.", "Doping only moves the Fermi level in the static crystal's bands, which is crude at 10²¹ per cm³. Phonon drag and polarons are left out, and whether the crystal can be so doped or so heated isn't calculated.", "The remaining notes are on the crystal's structure and ground state.", "r²SCAN+rVV10 puts Cu's and Ag's filled d levels too high, so such a compound's gap is typically 0.6 to 1.1 eV too narrow, and can close."], "caution": "Some of these results are doubtful; see the notes after them.", "structure": {"cell": {"a": 4.579, "c": 13.006}, "sites": [["Ag", "1a", 0, 0, 0], ["In", "1d", 0, 0, 0.5], ["In", "2f", 0.5, 0.5, 0.2484], ["Sb", "2g", 0, 0.5, 0.3739], ["Te", "2g", 0, 0.5, 0.88]], "relaxed_in": "r²SCAN+rVV10", "starting_structure": "a calculated one, made by putting other elements into a structure from the Materials Project or the Crystallography Open Database and relaxing it with the learned potential PET-OMat"}, "values": {"net_doping_per_cm3": [1e+18, 1e+19, 1e+20, 1e+21], "seebeck_coefficient_microvolt_per_K": {"300 K": [12, 200, 89, 26], "600 K": [-53, 130, 153, 55], "900 K": [-80, 8, 187, 85]}, "seebeck_coefficient_with_scattering_by_density_of_states_microvolt_per_K": {"300 K": [-102, -167, 34, 6], "600 K": [-49, -102, -80, 9], "900 K": [-35, -59, -126, 9]}, "seebeck_coefficient_by_axis_microvolt_per_K": {"a": {"300 K": [0, 205, 91, 30], "600 K": [-51, 133, 163, 62], "900 K": [-74, 20, 202, 91]}, "c": {"300 K": [40, 188, 83, -30], "600 K": [-58, 122, 129, -3], "900 K": [-94, -20, 142, 37]}}, "conductivity_over_relaxation_time_1e18_per_ohm_m_s": {"300 K": [0.25, 0.66, 5.3, 29], "600 K": [0.92, 0.9, 4.9, 29], "900 K": [1.9, 1.7, 4.5, 29]}, "conductivity_over_relaxation_time_by_axis_1e18_per_ohm_m_s": {"a": {"300 K": [0.26, 0.65, 5.5, 40], "600 K": [0.96, 0.94, 5.2, 39], "900 K": [2.0, 1.8, 5.0, 38]}, "c": {"300 K": [0.23, 0.68, 5.0, 6.6], "600 K": [0.83, 0.82, 4.2, 9.0], "900 K": [1.7, 1.5, 3.5, 10]}}, "undoped_seebeck_coefficient_microvolt_per_K": {"300 K": -78, "600 K": -72, "900 K": -88}, "undoped_seebeck_coefficient_with_scattering_by_density_of_states_microvolt_per_K": {"300 K": -63, "600 K": -42, "900 K": -32}, "undoped_seebeck_coefficient_by_axis_microvolt_per_K": {"a": {"300 K": null, "600 K": -69, "900 K": -83}, "c": {"300 K": -69, "600 K": -77, "900 K": -101}}, "undoped_conductivity_over_relaxation_time_1e18_per_ohm_m_s": {"300 K": 0.33, "600 K": 0.99, "900 K": 2.0}, "undoped_conductivity_over_relaxation_time_by_axis_1e18_per_ohm_m_s": {"a": {"300 K": 0.35, "600 K": 1.0, "900 K": 2.1}, "c": {"300 K": 0.28, "600 K": 0.9, "900 K": 1.8}}, "undoped_carriers_of_each_sign_per_cm3": {"300 K": 4.4e+17, "600 K": 2.2e+18, "900 K": 6.7e+18}, "fermi_level_below_the_valence_band_top_eV": {"300 K": [-0.04, 0.02, 0.13, 0.4], "600 K": [-0.12, -0.05, 0.1, 0.39], "900 K": [-0.17, -0.12, 0.06, 0.38]}, "conductivity_mass_in_electron_masses": {"300 K": [0.41, 0.44, 0.53, 0.97], "600 K": [0.51, 0.52, 0.58, 0.97], "900 K": [0.6, 0.61, 0.65, 0.98]}, "seebeck_mass_in_electron_masses": {"300 K": [0.48, 0.54, 0.68, 0.86], "600 K": [0.63, 0.64, 0.7, 0.94], "900 K": [0.71, 0.71, 0.74, 0.99]}, "highest_power_factor_over_relaxation_time_1e10_W_per_m_K2_s": {"300 K": 4.3, "600 K": 12, "900 K": null}, "doping_at_that_power_factor_per_cm3": {"300 K": 7e+19, "600 K": 2e+20, "900 K": null}, "seebeck_coefficient_at_that_power_factor_microvolt_per_K": {"300 K": 109, "600 K": 129, "900 K": null}, "gap_of_these_bands_eV": 0.01}, "ground_state": {"method": "r²SCAN+rVV10", "program": "dft", "energy_above_hull_meV_per_atom": 12, "magnetic_order": "none"}, "notes_on_the_results": {"notes": ["The undoped crystal's own electrons and holes change the coefficient by 10 μV/K or more up to 10¹⁹ per cm³ at 300 K, up to 10¹⁹ at 600 K and up to 10²⁰ at 900 K, and the second set's often at heavier doping and lower temperature too. Those values, of which some even have their sign reversed, hang on the gap, and on giving electrons and holes the same relaxation time. r²SCAN usually makes a gap too narrow. HSE06 gives these bands a gap of 0.27 eV.", "The bands have a gap of 0.01 eV, against a gap of 0.12 eV without spin–orbit coupling. A narrow gap or an overlap can change much with the method, and these results with it.", "The sums count the calculated bands' states within 1.2 eV of the band edges, with BoltzTraP2's limit on the Fermi function's argument (fd._FD_XMAX) set to 60. For the second set, our script finds the mean squared velocity at each energy in bins of 0.005 meV, on up to eight randomly shifted k-meshes.", "BoltzTraP2 interpolated the bands from 442 k-points that symmetry leaves distinct, and misses further points near the edges by about 5 meV. The crystal's lattice planes lie up to 13.0 Å apart, so each k-point near a band edge was put on a line of 16 across the zone, at right angles to those planes. As a check, the sums were repeated with lines of half as many, and with a Fourier series that is smoother from one line to the next, and on a coarser mesh of the interpolated bands, each time with other random shifts. That changes the given tables of Seebeck coefficients and conductivities by 4% or less, with a coefficient's size taken as at least 86 μV/K and at most 500. Any that it changes by over 5%, or doesn't give, is null, as is an axis's coefficient wherever its conductivity is. So is any mass or power factor that rests on one, or itself changes by over 10%, or whose best doping isn't settled."]}, "run_times": {"this_property": ["r²SCAN single point, 2 runs (8 atoms): 15 s (32 k-points) and 16 s (128 k-points) on 4 vCPUs.", "r²SCAN single point with band energies, 3 runs (8 atoms, 100 k-points): from 12 s (bands at 3 k-points) to 28 s (bands at 66 k-points) on 4 vCPUs (AMD EPYC), summing to 53 s.", "r²SCAN+SOC single point with band energies, 4 runs (8 atoms, 100 k-points): from 18 s (bands at 12 k-points) to 40 s (bands at 67 k-points) on 16 vCPUs (AMD EPYC), summing to 1.9 min.", "r²SCAN+SOC single point with band energies, 2 runs (8 atoms, 100 k-points): 6.3 min (bands at 155 k-points) and 19 min (bands at 154 k-points) on 4 vCPUs (Intel Xeon).", "BoltzTraP2, band interpolation and Boltzmann transport, 4 runs (8 atoms, 12 bands): from 17 s to 35 s (both of those: 442 irreducible k-points) on 4 vCPUs (AMD EPYC), summing to 90 s.", "Together these used 2.4 vCPU-hours."]}}